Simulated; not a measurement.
{"formula": "Sr2ZnGe2OS6", "space_group": "P-42_1m", "property": "Seebeck coefficient against doping and temperature", "of": {"carriers": "holes"}, "method": {"name": "Boltzmann equation at a constant relaxation time, on HSE06's bands with spin–orbit coupling, as our own script fitted them to its levels and r²SCAN's", "program": "The DFT code and BoltzTraP2 26.3.1", "known_error": "In our only tests with gaps over 1 eV in r²SCAN, on three oxides and TiCoSb, whose gaps reach 2.2 eV, it fell short of all 14 measured coefficients, typically by a third. Our checks add no k-points between the lines that a note describes, so a value can occasionally be off by several times what they show, above all where many bands cross near an edge, as in a supercell."}, "notes": ["Each mass is that of one parabolic band with as many holes and the same conductivity or Seebeck coefficient.", "The values without an axis are for grains of all orientations side by side.", "While one sign of carrier conducts, the coefficient depends on how the relaxation time changes with energy, and not on its length. The second set of values has scattering in proportion to the density of states, which in doped crystals missed measurements by more, nearly always falling short, and sometimes had the wrong sign.", "Doping only moves the Fermi level in the static crystal's bands, which is crude at 10²¹ per cm³. Phonon drag and polarons are left out, and whether the crystal can be so doped or so heated isn't calculated.", "The remaining notes are on the crystal's structure and ground state.", "The gap in r²SCAN is typically 20 to 30% too narrow, by our tests."], "caution": "Some of these results are doubtful; see the notes after them.", "structure": {"cell": {"a": 9.443, "c": 6.205}, "sites": [["Sr", "4e", 0.1584, 0.6584, 0.4998], ["Zn", "2a", 0, 0, 0], ["Ge", "4e", 0.3735, 0.8735, 0.0768], ["O", "2c", 0, 0.5, 0.8047], ["S", "4e", 0.3658, 0.8658, 0.7306], ["S", "8f", 0.0625, 0.1759, 0.7568]], "relaxed_in": "r²SCAN", "starting_structure": "a measured one from the Crystallography Open Database"}, "values": {"net_doping_per_cm3": [1e+18, 1e+19, 1e+20, 1e+21], "seebeck_coefficient_microvolt_per_K": {"300 K": [688, 490, 294, 114], "600 K": [760, 562, 364, 169], "900 K": [796, 597, 399, 201]}, "seebeck_coefficient_with_scattering_by_density_of_states_microvolt_per_K": {"300 K": [633, 435, 239, 63], "600 K": [717, 519, 322, 132], "900 K": [763, 565, 367, 172]}, "seebeck_coefficient_by_axis_microvolt_per_K": {"a": {"300 K": [695, 497, 300, 121], "600 K": [764, 566, 368, 172], "900 K": [795, 597, 398, 199]}, "c": {"300 K": [656, 458, 261, 74], "600 K": [734, 536, 338, 148], "900 K": [798, 600, 402, 214]}}, "conductivity_over_relaxation_time_1e18_per_ohm_m_s": {"300 K": [0.013, 0.13, 1.2, 10], "600 K": [0.0082, 0.082, 0.81, 7.0], "900 K": [0.0058, 0.058, 0.57, 5.2]}, "conductivity_over_relaxation_time_by_axis_1e18_per_ohm_m_s": {"a": {"300 K": [0.016, 0.16, 1.5, 13], "600 K": [0.011, 0.11, 1.0, 9.2], "900 K": [0.0076, 0.076, 0.75, 6.8]}, "c": {"300 K": [0.0067, 0.067, 0.64, 4.2], "600 K": [0.0034, 0.034, 0.33, 2.5], "900 K": [0.0022, 0.022, 0.22, 1.9]}}, "fermi_level_below_the_valence_band_top_eV": {"300 K": [-0.15, -0.09, -0.02, 0.06], "600 K": [-0.36, -0.24, -0.12, 0.02], "900 K": [-0.59, -0.41, -0.23, -0.04]}, "conductivity_mass_in_electron_masses": {"300 K": [2.2, 2.2, 2.3, 2.8], "600 K": [3.4, 3.4, 3.5, 4.0], "900 K": [4.9, 4.9, 4.9, 5.5]}, "seebeck_mass_in_electron_masses": {"300 K": [4.5, 4.5, 4.5, 4.2], "600 K": [3.9, 3.9, 3.9, 3.6], "900 K": [3.5, 3.5, 3.4, 3.2]}, "highest_power_factor_over_relaxation_time_1e10_W_per_m_K2_s": {"300 K": 15, "600 K": 20, "900 K": 21}, "doping_at_that_power_factor_per_cm3": {"300 K": 5e+20, "600 K": 8e+20, "900 K": 1e+21}, "seebeck_coefficient_at_that_power_factor_microvolt_per_K": {"300 K": 170, "600 K": 188, "900 K": 201}, "gap_of_these_bands_eV": 3.59}, "ground_state": {"method": "r²SCAN", "program": "dft", "energy_above_hull_meV_per_atom": 0, "magnetic_order": "none"}, "notes_on_the_results": {"notes": ["The bands are r²SCAN's, corrected by a fit to HSE06's own levels at 35 k-points. Near the edges the fit misses a point that is left out of it by about 2 meV, on average.", "The bands have a gap of 3.59 eV, against a gap of 2.87 eV in r²SCAN with spin–orbit coupling.", "Within 0.3 eV of their top, the valence bands have maxima at M (one valley, shared by 2 bands), at Γ (one valley, 0.03 eV lower), at Γ (one valley, 0.08 eV lower), at Z (one valley, 0.11 eV lower) and further off at other points. Valleys with a barrier of under 15 meV between them count as one. Where two bands cross, the interpolation can make the crossing look like a valley.", "The sums count the calculated bands' states within 1.2 eV of the band edges, with BoltzTraP2's limit on the Fermi function's argument (fd._FD_XMAX) set to 60. For the second set, our script finds the mean squared velocity at each energy in bins of 0.005 meV, on up to eight randomly shifted k-meshes.", "BoltzTraP2 interpolated the bands from 218 k-points that symmetry leaves distinct, and misses further points near the edges by about 1 meV. The crystal's lattice planes lie up to 9.4 Å apart, so each k-point near a band edge was put on a line of 12 across the zone, at right angles to those planes. As a check, the sums were repeated with lines of half as many, with other random shifts. That changes the given tables of Seebeck coefficients and conductivities by 4% or less, with a coefficient's size taken as at least 86 μV/K and at most 500.", "The highest power factor is sought among the dopings of 10¹⁷ to 10²¹ per cm³ that give the coefficient the carriers' own sign, and leave the Fermi level within 0.5 eV of the gap. At 900 K it is still rising at one of those limits."]}, "run_times": {"this_property": ["r²SCAN+SOC single point with band energies, 6 runs (24 atoms, 16 k-points): from 18 s (bands at 4 k-points) to 92 s (bands at 66 k-points) on 16 vCPUs (AMD EPYC), summing to 4.2 min.", "Gaussian-process model of a hybrid's correction to the bands, 3 runs: 1 s each on 4 vCPUs (AMD EPYC), summing to 3 s.", "HSE06+SOC single point with band energies, 4 runs (24 atoms, 8 k-points, light settings): from 2.3 min (bands at 6 k-points) to 3.8 min (bands at 9 k-points) on 32 vCPUs (AMD EPYC), summing to 12 min.", "r²SCAN+SOC single point with band energies, 2 runs (24 atoms, 16 k-points, bands at 73 k-points): 2.2 to 3.1 min each on 16 vCPUs (Intel Xeon).", "BoltzTraP2, band interpolation and Boltzmann transport, 2 runs (24 atoms, 40 bands): 34 s (138 irreducible k-points) and 42 s (218 irreducible k-points) on 4 vCPUs (AMD EPYC).", "BoltzTraP2, band interpolation and search for valleys (24 atoms, 40 bands, 78 irreducible k-points): 2 s on 4 vCPUs (AMD EPYC).", "Together these used 9.2 vCPU-hours."]}}